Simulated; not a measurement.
{"property": "capture of carriers at a defect's level", "host": "silicon", "formula": "Si", "space_group": "Fd-3m", "defect": "Au on a site of Si next to S on a site of Si", "symbol": "Au_Si–S_Si", "level": "(+1/0)", "series": ["Capture at the levels of Au_Si–S_Si in silicon", "Capture at the (+1/0) level of Au_Si in silicon, alone and with a neighbouring defect", "Capture at the (+1/0) level of S_Si in silicon, alone and with a neighbouring defect"], "method": "Every value is calculated by DFT, and not measured, in our plane-wave PAW DFT code. Each is under its method's name: the screened hybrid HSE06; DD-r²SCAN, which is r²SCAN with a share of 1/ε∞ = 0.089 of unscreened exact exchange; the middle-range hybrid HISS; or plain r²SCAN, whose gap is too narrow. The cell has 216 sites, on r²SCAN's lattice, with a shifted 2×2×2 k-mesh and smooth cutoffs centred on 330 eV (HSE06 and HISS) and 420 eV (DD-r²SCAN and r²SCAN). Each charge's start came from a search of many sites, shapes and spins in r²SCAN and HSE06, on an earlier build. HSE06 relaxed those starts. To find two states that a downhill path joins, one charge's structure is then given the other charge and relaxed. Each method relaxed both states at those spins, and followed each along the line through the minima, with closed shells kept unpolarised. Lower electronic states were searched for at both minima's structures, and not at the other points. The points take a looser SCF tolerance than the default, which moved a test's energy by under 0.2 meV. Where the carrier leaves its orbital on the defect, the difference of the two curves is extended as a straight line. Levels have Kumagai and Oba's correction (Phys. Rev. B 89, 195205), and count from that method's own band edges. Cross-sections follow Alkauskas, Yan and Van de Walle (Phys. Rev. B 90, 075202), on each method's anharmonic curves. All take HSE06's electron–phonon coupling with the bands within 26 meV of the edge, uncorrected for the cell's charge, and a point charge's Sommerfeld factor at HSE06's harmonic mean mass. That analysis is by our own code. There is no spin–orbit coupling, dispersion term, vibrational entropy or narrowing of the gap by vibrations.", "lab_check": {"result": "This kind missed most of the marks that were set before it was compared with measurements. Only its levels passed. The figures are HSE06's, mostly for Si, Ge and GaN, and no gate oxide or silicon nitride was checked.", "levels": "Passed in HSE06 and DD-r²SCAN, and missed in the other two. 55 of 57 were found, and missed by 0.13 eV on average (10% of the gap), and by up to 0.67. DD-r²SCAN's missed by 0.13, HISS's by 0.18 and r²SCAN's by 0.28. Differences within a host missed by 0.14 eV, which is 90% of their mean size, though those over 0.2 eV had the right sign in 93% of pairs. The only three in oxides (Ga₂O₃ and ZnO) were all about 0.4 eV too shallow (34 to 71% of their depth). HSE06's gaps of GaN and AlN are 8% too narrow, and the other hybrids' 5 to 16% too wide. Oxides' gaps may be further off.", "relaxation_energies": "Missed. 20 were too large by 0.17 eV on average (53% of the measured mean), as an offset and not a factor, and the other hybrids' were larger still. In GaN about 0.07 eV of that comes from how the measured ones are defined. Changes within a host were good to 28%, and those over 0.1 eV had the right sign in 96% of pairs. Ten phonon energies were 37% too low, largely as they leave out the ions beyond the cell.", "light": "Missed. All 16 energies were too low, by 0.45 eV on average (17%; DD-r²SCAN's missed by 12% and HISS's by 11%) and by up to 1.3 in ZnO, though changes over 0.2 eV within a host all had the right sign. Ten widths in GaN were within 11% on average, but their order was unreliable.", "cross_sections": "Missed badly. 30 of 44 got a value. The 16 that release under three times their relaxation energy were off by a median factor of 10, and by up to 10⁵. The other 14 were off by a median factor of about 6,000, and by up to 10¹⁰ or more, nearly all too low, as were all 7 at attractive centres.", "barriers": "Missed. The cross-sections' own had a value for only 11, which missed by 0.02 eV on average, or as much as their size. Of the 16 classical barriers on the curves, 8 were under 0.1 eV, and the rest were 0.12 to 2.3 eV. So a high barrier or a small cross-section here doesn't show that the real capture is slow."}, "known_error": "A random sample, of 69 levels of 25 defects, was repeated in HSE06 in a cell about twice as large, at one k-point. In gaps over 2 eV the levels moved by 0.3% of the gap on average, the relaxation energies by 1.5% of their mean and the barriers by 5% of theirs. In narrower gaps those were 1.3%, 7% and 27%, the last mostly in a few cases. Cross-sections typically moved under twofold, but at worst by over 10⁵ (in Ge). By the later, fuller set of those repeats, about one in nine distances between the minima, and one in seven Huang–Rhys factors, moved by 10% or more. Searching 26 crossings in all coordinates changed their barriers by about 20% of their mean, and lowered 5 by over 0.1 eV. In a small cell, VASP's HSE06 repeated 172 sums of the two relaxation energies to 0.3% of their mean in the wider gaps, and to 0.5% in the narrower. In one more it ended in another electronic state, and was 55% higher. A barrier that rests on an extended curve is rough. Searching 61 defects again, with three times the random moves, found a lower state at 7 of their 183 stable charges (4%).", "definitions": "Q is the mass-weighted distance along the straight line from the higher charge's minimum (x = 0) to the lower's (x = 1). A charge's relaxation energy is its energy at the other's structure above its own minimum. Its phonon energy is from the cell's curvature along Q about that minimum, and its Huang–Rhys factor counts the phonons in its relaxation. A barrier on the curves is the least classical energy at which the two states meet, with the carrier at its band's edge. Tunnelling or a crossing off the line can make a real activation energy far lower, and a repulsive centre's field adds to it. Marcus's is (released − λ)²/4λ, for the mean relaxation energy λ, where the two are within twofold. A capture is inverted if it releases more than the final charge's relaxation energy. Light's energies are vertical ones, between the level and that band's edge. They're given where they lie in the gap and both charges keep the carrier on the defect, and don't show that it glows. A width is at half height, for a Gaussian. It takes one vibration along the line for all those in the cell, and so is narrower than they would give wherever soft and stiff ones both take part. A cross-section is for direct capture by many phonons alone, into one final structure, and is the coefficient over √(3kT/m), with the density-of-states mass. It leaves out capture through excited or hydrogen-like states, other vibrations, Auger capture and light, so a real one can be far larger. The carrier is taken to be in its band, though many oxides trap holes by themselves. A host's atom between the sites, with an empty site beside it, has sometimes just swung aside by about 1 Å, with its bonds whole. A small v is a vacancy.", "notes_with_values_in_HSE06_unless_they_name_another_method": ["Some of these results are doubtful; see the notes after them."], "band_gap_eV": {"HSE06": 1.14, "DD-r²SCAN": 1.15, "HISS": 1.42, "r²SCAN": 0.77}, "level_above_valence_band_eV": {"HSE06": 0.52, "DD-r²SCAN": 0.52, "HISS": 0.69, "r²SCAN": 0.34}, "distance_between_the_minima_u½Å": {"HSE06": 2.45, "DD-r²SCAN": 2.39, "HISS": 2.5, "r²SCAN": 2.27}, "longest_move_of_an_atom_Å": {"HSE06": 0.13, "DD-r²SCAN": 0.13, "HISS": 0.14, "r²SCAN": 0.12}, "states": [{"charge": 1, "net_spin_μB": 2, "structure_in_HSE06": "One Au lies on a 4-fold site of Si, with 3 Si at 2.41 Å and 1 S at 2.71 Å. One S lies on a 4-fold site of Si, with 3 Si at 2.32 Å and 1 Au at 2.71 Å. Those two atoms are 2.71 Å apart.", "relaxation_energy_eV": {"HSE06": 0.17, "DD-r²SCAN": 0.16, "HISS": 0.19, "r²SCAN": 0.14}, "phonon_energy_meV": {"HSE06": 16, "DD-r²SCAN": 16, "HISS": 16, "r²SCAN": 15}, "Huang_Rhys_factor": {"HSE06": 11.0, "DD-r²SCAN": 10.0, "HISS": 12.0, "r²SCAN": 9.2}}, {"charge": 0, "net_spin_μB": 1, "structure_in_HSE06": "One Au lies on a 4-fold site of Si, with 3 Si at 2.35 to 2.39 Å and 1 S at 2.77 Å. One S lies on a 4-fold site of Si, with 3 Si at 2.31 Å and 1 Au at 2.77 Å. Those two atoms are 2.77 Å apart.", "relaxation_energy_eV": {"HSE06": 0.15, "DD-r²SCAN": 0.15, "HISS": 0.17, "r²SCAN": 0.11}, "phonon_energy_meV": {"HSE06": 14, "DD-r²SCAN": 15, "HISS": 15, "r²SCAN": 15}, "Huang_Rhys_factor": {"HSE06": 10.0, "DD-r²SCAN": 10.0, "HISS": 11.0, "r²SCAN": 7.3}}], "electron_capture": {"reaction": "Au_Si–S_Si(+1) + e⁻ → Au_Si–S_Si(0)", "centre": "attractive", "energy_released_eV": {"HSE06": 0.62, "DD-r²SCAN": 0.63, "HISS": 0.73, "r²SCAN": 0.44}, "barrier_rests_on_an_extended_curve_in": "HSE06, DD-r²SCAN, HISS and r²SCAN", "barrier_on_the_curves_eV": {"HSE06": 0.43, "DD-r²SCAN": 0.45, "HISS": 0.55, "r²SCAN": "0.2 to 0.6, by where the extension begins"}, "Marcus's_barrier_eV": {"HSE06": 0.33, "DD-r²SCAN": 0.36, "HISS": 0.43, "r²SCAN": 0.2}, "emitted_light_eV": {"HSE06": 0.47, "DD-r²SCAN": 0.48, "HISS": 0.56, "r²SCAN": 0.33}, "its_width_at_0_K_eV": {"HSE06": 0.11, "DD-r²SCAN": 0.11, "HISS": 0.11}, "absorbed_light_that_frees_the_carrier_eV": {"HSE06": 0.79, "DD-r²SCAN": 0.79, "HISS": 0.91, "r²SCAN": 0.58}, "doubts_on_the_cross_section": "In HSE06 the capture releases over three times its relaxation energy, where one vibration gives far too little, and other routes usually take over. With the coupling at Au_Si–S_Si(+1) instead, HSE06 gives 2.9e-22 cm². An attractive centre often captures much faster through its hydrogen-like states.", "direct_multiphonon_cross_section_at_300_K_cm²": {"HSE06": 3.7e-21, "DD-r²SCAN": 1.8e-21, "HISS": 9.6e-23}, "its_range_among_the_hybrids_in_decades": 1.6, "in_HSE06": {"coupling_eV_per_u½Å": 0.0013, "coupling_taken_at": "Au_Si–S_Si(0)", "Sommerfeld_factor_at_300_K": 7.4, "coefficient_at_300_K_cm³_per_s": 7.7e-14, "cross_section_cm²": {"150 K": 5.5e-24, "450 K": 1e-19}, "its_activation_energy_near_300_K_eV": 0.23}}, "hole_capture": {"reaction": "Au_Si–S_Si(0) + h⁺ → Au_Si–S_Si(+1)", "centre": "neutral", "energy_released_eV": {"HSE06": 0.52, "DD-r²SCAN": 0.52, "HISS": 0.69, "r²SCAN": 0.34}, "barrier_rests_on_an_extended_curve_in": "HSE06, DD-r²SCAN, HISS and r²SCAN", "barrier_on_the_curves_eV": {"HSE06": 0.19, "DD-r²SCAN": 0.21, "HISS": 0.34, "r²SCAN": 0.06}, "Marcus's_barrier_eV": {"HSE06": 0.21, "DD-r²SCAN": 0.22, "HISS": 0.38, "r²SCAN": 0.09}, "emitted_light_eV": {"HSE06": 0.35, "DD-r²SCAN": 0.36, "HISS": 0.51, "r²SCAN": 0.2}, "its_width_at_0_K_eV": {"HSE06": 0.12, "DD-r²SCAN": 0.12, "HISS": 0.13, "r²SCAN": 0.11}, "absorbed_light_that_frees_the_carrier_eV": {"HSE06": 0.67, "DD-r²SCAN": 0.67, "HISS": 0.86, "r²SCAN": 0.44}, "doubts_on_the_cross_section": "In HSE06 the capture releases over three times its relaxation energy, where one vibration gives far too little, and other routes usually take over.", "direct_multiphonon_cross_section_at_300_K_cm²": {"HSE06": 5.2e-17, "DD-r²SCAN": 2.8e-17, "HISS": 4.4e-19, "r²SCAN": 2.2e-15}, "its_range_among_the_hybrids_in_decades": 2.1, "in_HSE06": {"coupling_eV_per_u½Å": 0.012, "coupling_taken_at": "Au_Si–S_Si(+1)", "Sommerfeld_factor_at_300_K": 1.0, "coefficient_at_300_K_cm³_per_s": 8e-10, "cross_section_cm²": {"150 K": 1.3e-18, "450 K": 2.6e-16}, "its_activation_energy_near_300_K_eV": 0.12}}, "agreement_between_methods": {"the_level_lies": {"in the gap's lower half": "HSE06, DD-r²SCAN, HISS and r²SCAN"}, "the_lower_barrier_on_the_curves_is": {"the hole's": "HSE06, DD-r²SCAN and HISS"}, "the_electron's_capture_is": {"inverted": "HSE06, DD-r²SCAN, HISS and r²SCAN"}, "the_hole's_capture_is": {"inverted": "HSE06, DD-r²SCAN, HISS and r²SCAN"}, "range_of_λ_among_the_hybrids_as_percent_of_its_mean": 13}, "atoms_in_HSE06": {"orbital_that_takes_the_carrier": "By Löwdin's projections at x = 0.5 and one k-point, which can make like atoms differ, it has 27% on Si6 (mostly p), 23% on Si5 (mostly p) and 10% on Au1 (mostly d), and 12% on the half of the atoms that is furthest from the defect.", "bonds_and_near_distances_that_change_most_Å_from_+1_to_0": ["Au1–S1 2.709 → 2.771", "Si5–Au1 2.406 → 2.355", "Si6–Au1 2.406 → 2.355", "Si5–Si8 2.343 → 2.303", "Si7–Si6 2.342 → 2.303", "Si9–Si8 2.361 → 2.330"], "columns": "atom | place at x = 0, in Å from the defect's middle | move to x = 1, in Å | moments at x = 0 and 1, in μB", "nearest_atoms": ["Au1 | -0.78 -0.78 0.78 | -0.01 -0.13 0.00 | 0.42 0.22", "S1 | 0.78 0.78 -0.78 | -0.01 -0.01 0.01 | 0.02 0.01", "Si1 | 2.05 2.05 0.69 | -0.01 -0.02 0.00 | 0.01 0.00", "Si2 | 2.05 -0.69 -2.05 | -0.02 0.00 0.01 | 0.01 0.01", "Si3 | -0.69 2.05 -2.05 | 0.00 -0.02 0.01 | 0.01 0.00", "Si4 | -2.15 0.65 2.15 | 0.05 -0.05 -0.05 | 0.22 0.20", "Si5 | -2.15 -2.15 -0.65 | -0.06 0.08 -0.05 | 0.22 0.06", "Si6 | 0.65 -2.15 2.15 | 0.05 0.09 0.06 | 0.22 0.06", "Si7 | 1.98 -0.74 3.46 | 0.06 -0.01 0.06 | 0.05 0.00", "Si8 | -3.46 -0.74 -1.98 | -0.06 -0.01 -0.07 | 0.05 0.00", "Si9 | -4.82 -2.09 -3.36 | -0.04 0.00 -0.04 | 0.03 0.00"]}, "curves_in_HSE06": {"columns": "x | Q in u½Å | the cell's energy in eV above its own minimum, of Au_Si–S_Si(+1) | of Au_Si–S_Si(0). Brackets mark a point that the curve leaves out, as one charge's electrons are changing their state there or before it, and a dash one that wasn't obtained.", "points": ["-4.03 | -9.88 | 2.562 | –", "-2.88 | -7.06 | 1.379 | –", "-1.86 | -4.56 | 0.593 | –", "-0.90 | -2.21 | 0.142 | (0.274)", "0.00 | 0.00 | 0.000 | 0.149", "0.25 | 0.61 | 0.011 | 0.084", "0.50 | 1.23 | 0.043 | 0.037", "0.75 | 1.84 | 0.096 | 0.009", "1.00 | 2.45 | 0.169 | 0.000", "1.96 | 4.81 | 0.615 | 0.141", "2.98 | 7.31 | (1.290) | 0.604", "4.00 | 9.82 | – | 1.407", "5.06 | 12.40 | – | 2.605"]}, "host_crystal": {"primitive_cell_Å": ["0.0000 2.7221 -2.7221", "-2.7221 -2.7221 0.0000", "0.0000 2.7221 2.7221"], "supercell_matrix": [[-3, -6, -3], [-3, 0, 3], [-3, 0, -3]], "nearest_image_Å": 16.3, "means_over_directions_in_HSE06": {"optical_permittivity": 11.22, "static_permittivity": 11.2}, "masses_of_one_band_and_valley_in_HSE06": {"electron": {"density_of_states": 0.32, "harmonic_mean": 0.26}, "hole": {"density_of_states": 0.57, "harmonic_mean": 0.22}}}, "notes_on_the_results": {"notes_with_values_in_HSE06_unless_they_name_another_method": ["Au_Si–S_Si(+1) has parallel spins that are shared among several atoms, which a hybrid's single determinant may favour too much.", "In the search for starts Au_Si–S_Si(+1) had another spin within 0.1 eV, so its spin is undecided.", "In r²SCAN the range of the electron's barrier includes an extension from a point at which two orbitals seem to mix, which tends to be too high.", "In r²SCAN the curves leave out one or more points at or between the minima, from where the energy or slope breaks from their trend, so barriers beyond that are less sure."]}, "run_times": ["HSE06 relaxation and search for lower electronic states in our DFT code, 3 runs (216 atoms): 40 to 77 s each on one H100.", "HSE06 in our DFT code: both charges' relaxations, the points of both curves, and the searches for lower electronic states (216 atoms): 335 s on one H100.", "HSE06 relaxation of the perfect supercell, and band edges in the primitive cell, in our DFT code (216 atoms): 14 s on one H100.", "HSE06 electron–phonon couplings with the band edges in our DFT code (216 atoms): 331 s on one H100.", "DD-r²SCAN in our DFT code: both charges' relaxations, the points of both curves, and the searches for lower electronic states (216 atoms): 748 s on one H100.", "DD-r²SCAN relaxation of the perfect supercell, and band edges in the primitive cell, in our DFT code (216 atoms): 18 s on one H100.", "HISS in our DFT code: both charges' relaxations, the points of both curves, and the searches for lower electronic states (216 atoms): 387 s on one H100.", "HISS relaxation of the perfect supercell, and band edges in the primitive cell, in our DFT code (216 atoms): 37 s on one H200.", "r²SCAN in our DFT code: both charges' relaxations, the points of both curves, and the searches for lower electronic states (216 atoms): 4,898 s on 32 vCPUs (Intel Xeon).", "r²SCAN relaxation of the perfect supercell, and band edges in the primitive cell, in our DFT code (216 atoms): 38 s on 32 vCPUs (AMD EPYC)."]}